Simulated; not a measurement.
{"material": "Fm-3m Au(111) on R-3m PtCoO₂(0001)", "family": "joints between two conductors", "design": {"substrate": "PtCoO2", "film": "Au", "fit": 1}, "method": "One abrupt interface between two stoichiometric slabs in vacuum, at 0 K, with the film strained to the substrate. Indices are on the axes of each space group's standard setting. Each crystal was relaxed beforehand in r²SCAN+rVV10 in VASP. The learned potential PET-MAD ranked its faces and endings, and with D3 chose the arrangement, and but for magnetic metals and some other magnets set the film's thinning and inner displacements and each slab's far face, which DFT holds as they are. r²SCAN+rVV10 in our DFT code (PAW, 480 eV, dipole correction) relaxed up to 6 Å on each side of the interface, and the same atoms of each slab alone, for up to three pairs of endings. The values are those of the pair with the highest work of separation less the cost of its two cuts, which is the potential's less what the bare slabs gain in DFT.", "check_against_measurements": {"summary": "The works were compared with published values for 30 pairs. The 6 pairs of solid elements, whose values rest on estimated surface energies, were 0.27 J/m² off (root mean square), but the 24 of a metal on a carbide, nitride or boride, mostly measured as liquid drops and then raised by 28% (the median by which the solid metals' calculated surface energies exceed their liquids' measured surface tensions), were 1.3 J/m² too high on average, and their differences hardly beat predicting none (1.15 against 1.26 J/m²). The work functions of 41 faces, nearly all of elements, were 0.31 eV off, and 0.11 eV too low on average. Works between other compounds, and the distance, are unchecked. About a fifth of the library was added after this comparison: most of its magnets, ordered alloys and semimetals, every crystal of over 24 atoms, and those with Pr, Nd or a noble gas.", "properties": {"work of separation": {"bar": "missed, with an error in a change of 1.18 J/m², against a bar of 0.45 and 1.44 for predicting no change", "least_change_taken_as_resolved": "1.45 J/m²"}, "contact potential": {"bar": "missed, with an error in a change of 0.41 eV, against a bar of 0.30 and 0.82 for predicting no change", "least_change_taken_as_resolved": "0.45 eV"}}}, "warnings": ["Nothing tests whether the two crystals would react, or whether this interface could be grown. Other faces, endings or oxygen contents can give very different values."], "substrate": {"formula": "PtCoO2", "space_group": "R-3m", "lattice_lengths_A": [2.815, 2.815, 17.819], "face": "(0001)", "cells_in_the_ending": 1, "outer_planes_before_relaxing": "Pt, O at 2.0 Å, Co at 3.0 Å", "bare_work_function_eV": 5.27}, "film": {"formula": "Au", "space_group": "Fm-3m", "lattice_lengths_A": [4.112, 4.112, 4.112], "face": "(111)", "cells_in_the_ending": 1, "outer_planes_before_relaxing": "Au, Au at 2.4 Å", "note": "The lattice lengths are the unstrained crystal's, and the bare levels the strained film's.", "bare_work_function_eV": 5.39}, "fit": "1 cell of Au(111) on 1 of PtCoO₂(0001), with [1-10] along [1-210], in 6.9 Å² and 13 atoms; the film is strained by −3.2% and −3.2% in the plane and +4.2% along its normal", "values": {"work_of_separation_J_per_m2": 3.89, "shortest_distance_across_A": 2.83, "contact_potential_eV": 0.13}, "standard_errors": {}, "definitions": {"work_of_separation_J_per_m2": "The energy to part the interface into two relaxed slabs, with the film still strained.", "shortest_distance_across_A": "The shortest distance between an atom of the substrate and one of the film.", "contact_potential_eV": "The film's work function less the substrate's, on the bare faces that join."}, "search": ["the learned potential PET-MAD, with D3's dispersion, relaxed 32 placings of 2 pairs of endings, and has a work of separation of 3.87 J/m² for this one", "PtCoO₂ ends, before relaxing and in one cell of its face, in Pt, O at 2.0 Å, Co at 3.0 Å"], "other_endings": [], "bonding": "shortest distance across 2.83 Å (Au–Pt, the film's atom first); contacts within 1.17 times their covalent radii and 0.7 Å of both atoms' shortest: Au–Pt 43.7 per nm² at 2.83–2.89 Å", "structure": {"cell_A": [[2.815, 0.0, 0.0], [-1.408, 2.438, 0.0], [0.0, 0.0, 35.84]], "symbols": "O Co O Pt O Co O Pt Au Au Au Au Au", "substrate_atoms": 8, "positions_from_the_learned_potential_A": [[1.41, 0.81, 6.86], [0.0, 1.62, 7.73], [-1.41, 2.44, 8.73], [1.41, 2.44, 10.7], [2.81, 0.0, 12.7], [1.4, 0.81, 13.66], [-0.0, 1.63, 14.61], [-0.0, 1.63, 16.68], [1.4, 2.43, 28.98], [1.4, 0.81, 26.43], [-0.01, 1.62, 23.95], [-1.4, 2.43, 21.48], [1.41, 0.82, 19.02]], "relaxed_positions_A": [[1.41, 0.81, 6.86], [0.0, 1.62, 7.73], [-1.41, 2.44, 8.73], [1.41, 2.44, 10.7], [2.81, 0.0, 12.7], [1.4, 0.82, 13.67], [-0.01, 1.63, 14.62], [-0.03, 1.64, 16.69], [1.41, 2.43, 28.99], [1.41, 0.8, 26.45], [-0.0, 1.62, 23.96], [-1.39, 2.43, 21.51], [1.44, 0.8, 19.04]], "largest_force_eV_per_A": 0.027}, "run_times": ["structure search with the learned potential PET-MAD and D3 (13 atoms): 83 s on 16 vCPUs (AMD EPYC).", "r²SCAN+rVV10 relaxation of a slab in our DFT code, 3 runs (5 to 13 atoms): 14 to 29 s each on 16 vCPUs (AMD EPYC, Intel Xeon).", "r²SCAN+rVV10 single point of a slab in our DFT code, 3 runs (5 to 13 atoms): 7 to 19 s each on 16 vCPUs (AMD EPYC, Intel Xeon)."]}